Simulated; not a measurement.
{"material": "P6/mmm YCo₅(0001) on Cmcm TiSi₂(010)", "family": "joints between two conductors", "design": {"substrate": "TiSi2 Cmcm", "film": "YCo5", "fit": 1}, "method": "One abrupt interface between two stoichiometric slabs in vacuum, at 0 K, with the film strained to the substrate. Indices are on the axes of each space group's standard setting. Each crystal was relaxed beforehand in r²SCAN+rVV10 in VASP. The learned potential PET-MAD ranked its faces and endings, and with D3 chose the arrangement, and but for magnetic metals and some other magnets set the film's thinning and inner displacements and each slab's far face, which DFT holds as they are. r²SCAN+rVV10 in our DFT code (PAW, 480 eV, dipole correction) relaxed up to 6 Å on each side of the interface, and the same atoms of each slab alone, for up to three pairs of endings. The values are those of the pair with the highest work of separation less the cost of its two cuts, which is the potential's less what the bare slabs gain in DFT.", "check_against_measurements": {"summary": "The works were compared with published values for 30 pairs. The 6 pairs of solid elements, whose values rest on estimated surface energies, were 0.27 J/m² off (root mean square), but the 24 of a metal on a carbide, nitride or boride, mostly measured as liquid drops and then raised by 28% (the median by which the solid metals' calculated surface energies exceed their liquids' measured surface tensions), were 1.3 J/m² too high on average, and their differences hardly beat predicting none (1.15 against 1.26 J/m²). The work functions of 41 faces, nearly all of elements, were 0.31 eV off, and 0.11 eV too low on average. Works between other compounds, and the distance, are unchecked. About a fifth of the library was added after this comparison: most of its magnets, ordered alloys and semimetals, every crystal of over 24 atoms, and those with Pr, Nd or a noble gas.", "properties": {"work of separation": {"bar": "missed, with an error in a change of 1.18 J/m², against a bar of 0.45 and 1.44 for predicting no change", "least_change_taken_as_resolved": "1.45 J/m²"}, "contact potential": {"bar": "missed, with an error in a change of 0.41 eV, against a bar of 0.30 and 0.82 for predicting no change", "least_change_taken_as_resolved": "0.45 eV"}}}, "warnings": ["r²SCAN often makes a magnetic metal's moments too large, as it may YCo₅'s.", "Nothing tests how far the two crystals would react in time, or whether this interface could be grown. Other faces, endings or oxygen contents can give very different values."], "caution": "Some of these results are doubtful; see the notes after them.", "substrate": {"formula": "TiSi2", "space_group": "Cmcm", "lattice_lengths_A": [3.522, 13.501, 3.563], "face": "(010)", "cells_in_the_ending": 1, "outer_planes_before_relaxing": "Si₂, Ti at 2.0 Å, Si at 2.6 Å", "on_the_relaxed_bare_face": "each element's outermost atom lies at a depth of 0.0 Å for Si and 2.1 Å for Ti", "bare_work_function_eV": 5.28}, "film": {"formula": "YCo5", "space_group": "P6/mmm", "lattice_lengths_A": [4.921, 4.921, 3.888], "face": "(0001)", "cells_in_the_ending": 1, "outer_planes_before_relaxing": "Co₃, YCo₂ at 1.9 Å", "on_the_relaxed_bare_face": "each element's outermost atom lies at a depth of 0.0 Å for Co and 1.9 Å for Y", "note": "The lattice lengths are the unstrained crystal's, and the bare levels the strained film's.", "bare_work_function_eV": 4.42}, "fit": "3 cells of YCo₅(0001) on 5 of TiSi₂(010), with [11-20] along [10-1], in 62.8 Å² and 114 atoms; the film is strained by +1.9% and −2.1% in the plane and +0.1% along its normal", "values": {"work_of_separation_J_per_m2": 4.68, "shortest_distance_across_A": 2.24, "contact_potential_eV": -0.86}, "standard_errors": {"work_of_separation_J_per_m2": 0.29, "contact_potential_eV": 0.69, "shortest_distance_across_A": 0.04}, "definitions": {"work_of_separation_J_per_m2": "The energy to part the interface into two relaxed slabs, with the film still strained.", "shortest_distance_across_A": "The shortest distance between an atom of the substrate and one of the film.", "contact_potential_eV": "The film's work function less the substrate's, on the bare faces that join.", "standard_errors": "Rough allowances for tied endings, a field in a slab, charge in r²SCAN's bands or a semimetal's gap on the k-mesh. They aren't statistical, and leave out the method's own error."}, "search": ["the learned potential PET-MAD, with D3's dispersion, relaxed 48 placings of 6 pairs of endings, and has a work of separation of 4.74 J/m² for this one", "TiSi₂ ends, before relaxing and in one cell of its face, in Si₂, Ti at 2.0 Å, Si at 2.6 Å", "YCo₅ ends, before relaxing and in one cell of its face, in Co₃, YCo₂ at 1.9 Å", "the potential has no spin, and was given Ni in place of Co", "in the search, magnetic YCo₅ kept its bulk's structure throughout"], "other_endings": ["in the same DFT with TiSi₂ ending in Ti, Si at 0.6 Å, Si at 2.2 Å, Ti at 2.8 Å, which ranks 0.46 J/m² behind: contact potential +0.52 eV and work of separation 4.23 J/m², with a bare work function of 3.90 eV for TiSi₂ and Co–Si nearest across (its joined cell's furthest atom, of Si, moved 1.47 Å; less sure, for a rearranged joined cell)", "in the same DFT with TiSi₂ ending in Si, Ti at 0.6 Å, Si₂ at 2.6 Å, which ranks 0.47 J/m² behind: contact potential +0.18 eV and work of separation 4.11 J/m², with a bare work function of 4.24 eV for TiSi₂ and Co–Si nearest across (its joined cell's furthest atom, of Si, moved 0.41 Å)", "another pair of endings ties with the first, in this ranking or in the potential's alone, so its values could have come first"], "bonding": "shortest distance across 2.24 Å (Co–Si, the film's atom first); contacts within 1.17 times their covalent radii and 0.7 Å of both atoms' shortest: Co–Si 49.4 per nm² at 2.24–2.76 Å, Y–Si 1.6 per nm² at 2.99 Å", "magnetism": ["bulk YCo₅ is ferromagnetic, with 0.5 µB on Y (opposed) and 1.7 to 1.8 µB on Co and 7.8 µB for each formula unit, which came lowest from 10 collinear starts in VASP's r²SCAN before it was relaxed, by 117 meV for each magnetic atom; longer and non-collinear orders weren't tried, and the real crystal's may differ", "in our DFT code's spheres, which differ from VASP's, its magnetic atoms nearest the interface have 0.7 to 1.6 µB on Co, against 1.9 to 2.0 µB on Co at the bare face; inside the slab they have 1.8 µB on Co", "with spins started as in the bulk, the joined cell has 62.4 µB, and its parts 74.2"], "moments_of_the_structures_atoms_bohr_magnetons": [-0.43, 0.01, 0.0, -0.11, 0.01, -0.01, -0.03, 0.0, 0.0, -0.08, -0.01, -0.02, -0.43, 0.01, 0.0, -0.1, 0.01, -0.01, -0.03, 0.0, 0.0, 0.01, -0.0, -0.02, -0.43, 0.01, 0.0, -0.1, 0.01, -0.01, -0.02, 0.0, -0.0, -0.07, -0.02, -0.01, -0.43, 0.01, 0.0, -0.11, 0.01, -0.01, -0.03, 0.0, 0.0, 0.01, -0.02, -0.0, -0.43, 0.01, 0.0, -0.1, 0.01, -0.01, -0.03, 0.0, -0.0, -0.03, -0.01, -0.01, -0.25, 1.9, 1.9, 1.85, 1.88, 1.84, -0.23, 1.83, 1.83, 1.81, 1.86, 1.8, -0.2, 1.81, 1.82, 1.08, 1.6, 1.08, -0.25, 1.9, 1.9, 1.84, 1.89, 1.85, -0.23, 1.84, 1.82, 1.84, 1.93, 1.86, -0.2, 1.89, 1.88, 1.04, 1.46, 0.69, -0.24, 1.9, 1.9, 1.85, 1.88, 1.84, -0.24, 1.82, 1.84, 1.86, 1.86, 1.84, -0.17, 1.88, 1.88, 0.74, 1.63, 0.99], "structure": {"cell_A": [[3.522, 3.563, 0.0], [-10.567, 7.127, 0.0], [0.0, 0.0, 35.84]], "symbols": "Ti Si Si Ti Si Si Ti Si Si Ti Si Si Ti Si Si Ti Si Si Ti Si Si Ti Si Si Ti Si Si Ti Si Si Ti Si Si Ti Si Si Ti Si Si Ti Si Si Ti Si Si Ti Si Si Ti Si Si Ti Si Si Ti Si Si Ti Si Si Y Co Co Co Co Co Y Co Co Co Co Co Y Co Co Co Co Co Y Co Co Co Co Co Y Co Co Co Co Co Y Co Co Co Co Co Y Co Co Co Co Co Y Co Co Co Co Co Y Co Co Co Co Co", "substrate_atoms": 60, "positions_from_the_learned_potential_A": [[-7.05, 8.02, 6.53], [-8.81, 6.24, 6.72], [-5.28, 8.02, 8.44], [-7.04, 9.8, 9.11], [-7.04, 8.02, 11.07], [-8.81, 6.24, 11.07], [-5.28, 8.02, 13.05], [-7.05, 9.81, 13.65], [-3.54, 7.98, 15.24], [-8.83, 6.2, 15.83], [-5.03, 7.97, 17.72], [-7.04, 9.53, 18.31], [-3.53, 4.45, 6.53], [-1.76, 6.24, 6.72], [-1.76, 4.45, 8.44], [-3.52, 6.23, 9.11], [-3.52, 4.45, 11.07], [-1.76, 6.24, 11.07], [-1.76, 4.45, 13.05], [-3.52, 6.24, 13.64], [0.03, 4.48, 15.21], [-1.73, 6.23, 15.83], [-1.55, 4.54, 17.88], [-3.54, 5.88, 17.63], [-3.53, 8.02, 6.53], [-5.29, 6.24, 6.72], [-5.28, 4.45, 8.44], [-7.04, 6.23, 9.11], [-3.52, 8.02, 11.07], [-5.28, 6.24, 11.07], [-5.28, 4.45, 13.05], [-7.05, 6.22, 13.65], [-3.51, 4.45, 15.21], [-5.31, 6.19, 15.82], [-5.54, 4.41, 18.26], [-7.07, 6.48, 17.73], [-0.0, 0.89, 6.53], [1.76, 2.67, 6.72], [-8.81, 8.02, 8.44], [0.0, 2.67, 9.11], [-0.0, 0.89, 11.07], [1.76, 2.67, 11.07], [-8.81, 8.02, 13.05], [0.01, 2.67, 13.65], [-7.07, 8.01, 15.21], [1.76, 2.71, 15.82], [-9.12, 8.01, 17.6], [0.08, 2.87, 17.88], [-0.0, 4.45, 6.53], [-1.76, 2.67, 6.72], [1.76, 4.45, 8.44], [-3.52, 2.67, 9.11], [0.0, 4.45, 11.07], [-1.76, 2.67, 11.07], [1.76, 4.45, 13.05], [-3.52, 2.67, 13.62], [0.01, 0.9, 15.23], [-1.72, 2.71, 15.79], [1.94, 4.55, 17.74], [-3.42, 2.86, 17.74], [-6.56, 9.7, 29.31], [-4.6, 7.72, 29.31], [-7.34, 6.93, 29.31], [-5.97, 7.33, 27.36], [-3.62, 6.73, 27.36], [-7.73, 5.54, 27.36], [-6.56, 9.7, 25.41], [-4.6, 7.72, 25.41], [-7.34, 6.93, 25.41], [-5.97, 7.33, 23.47], [-3.62, 6.73, 23.47], [-7.73, 5.54, 23.47], [-6.56, 9.7, 21.52], [-4.6, 7.72, 21.52], [-7.34, 6.93, 21.52], [-5.97, 7.33, 19.57], [-3.62, 6.73, 19.57], [-7.73, 5.54, 19.57], [-5.39, 4.95, 29.31], [-3.43, 2.97, 29.31], [-2.65, 5.74, 29.31], [-1.28, 6.14, 27.36], [-2.45, 1.98, 27.36], [-3.04, 4.36, 27.36], [-5.39, 4.95, 25.41], [-3.43, 2.97, 25.41], [-2.65, 5.74, 25.41], [-1.28, 6.14, 23.47], [-2.45, 1.98, 23.47], [-3.04, 4.36, 23.47], [-5.39, 4.95, 21.52], [-3.43, 2.97, 21.52], [-2.65, 5.74, 21.52], [-1.28, 6.14, 19.57], [-2.45, 1.98, 19.57], [-3.04, 4.36, 19.57], [-0.69, 3.76, 29.31], [1.27, 1.78, 29.31], [2.05, 4.56, 29.31], [-0.1, 1.39, 27.36], [-8.32, 7.92, 27.36], [1.66, 3.17, 27.36], [-0.69, 3.76, 25.41], [1.27, 1.78, 25.41], [2.05, 4.56, 25.41], [-0.1, 1.39, 23.47], [-8.32, 7.92, 23.47], [1.66, 3.17, 23.47], [-0.69, 3.76, 21.52], [1.27, 1.78, 21.52], [2.05, 4.56, 21.52], [-0.1, 1.39, 19.57], [-8.32, 7.92, 19.57], [1.66, 3.17, 19.57]], "relaxed_positions_A": [[-7.05, 8.02, 6.53], [-8.81, 6.24, 6.72], [-5.28, 8.02, 8.44], [-7.04, 9.8, 9.11], [-7.04, 8.02, 11.07], [-8.81, 6.24, 11.07], [-5.28, 8.02, 13.05], [-7.04, 9.81, 13.65], [-3.49, 8.02, 15.27], [-8.79, 6.24, 15.86], [-4.99, 7.99, 17.79], [-6.57, 9.64, 18.64], [-3.53, 4.45, 6.53], [-1.76, 6.24, 6.72], [-1.76, 4.45, 8.44], [-3.52, 6.23, 9.11], [-3.52, 4.45, 11.07], [-1.76, 6.24, 11.07], [-1.76, 4.45, 13.05], [-3.52, 6.24, 13.68], [0.03, 4.49, 15.18], [-1.74, 6.2, 15.79], [-1.63, 4.47, 17.83], [-3.47, 6.0, 17.69], [-3.53, 8.02, 6.53], [-5.29, 6.24, 6.72], [-5.28, 4.45, 8.44], [-7.04, 6.23, 9.11], [-3.52, 8.02, 11.07], [-5.28, 6.24, 11.07], [-5.28, 4.45, 13.05], [-7.04, 6.24, 13.68], [-3.54, 4.46, 15.28], [-5.28, 6.25, 15.86], [-5.48, 4.85, 18.64], [-7.07, 6.53, 17.8], [-0.0, 0.89, 6.53], [1.76, 2.67, 6.72], [-8.81, 8.02, 8.44], [0.0, 2.67, 9.11], [0.0, 0.89, 11.07], [1.76, 2.67, 11.07], [-8.81, 8.02, 13.05], [0.01, 2.66, 13.64], [-7.04, 8.04, 15.26], [1.73, 2.71, 15.78], [-9.03, 8.09, 17.67], [-0.0, 2.81, 17.83], [-0.0, 4.45, 6.53], [-1.76, 2.67, 6.72], [1.76, 4.45, 8.44], [-3.52, 2.67, 9.11], [0.0, 4.45, 11.07], [-1.76, 2.67, 11.07], [1.76, 4.45, 13.05], [-3.53, 2.69, 13.62], [0.01, 0.9, 15.28], [-1.72, 2.74, 15.73], [1.87, 4.59, 17.67], [-3.4, 2.79, 17.7], [-6.64, 9.62, 29.3], [-4.68, 7.64, 29.3], [-7.42, 6.85, 29.3], [-6.05, 7.25, 27.35], [-3.7, 6.65, 27.35], [-7.81, 5.47, 27.35], [-6.64, 9.62, 25.41], [-4.68, 7.64, 25.41], [-7.42, 6.85, 25.41], [-6.03, 7.27, 23.53], [-3.65, 6.63, 23.47], [-7.79, 5.49, 23.53], [-6.6, 9.7, 21.62], [-4.72, 7.72, 21.66], [-7.32, 6.83, 21.65], [-6.07, 7.53, 19.69], [-3.8, 6.73, 19.78], [-7.55, 5.44, 19.7], [-5.46, 4.87, 29.3], [-3.5, 2.89, 29.3], [-2.72, 5.66, 29.3], [-1.35, 6.06, 27.35], [-2.53, 1.9, 27.35], [-3.11, 4.28, 27.35], [-5.46, 4.87, 25.41], [-3.5, 2.89, 25.41], [-2.72, 5.66, 25.41], [-1.34, 6.02, 23.43], [-2.55, 1.88, 23.36], [-3.07, 4.23, 23.4], [-5.4, 4.88, 21.62], [-3.67, 2.76, 21.41], [-2.63, 5.6, 21.48], [-1.57, 6.24, 19.24], [-2.76, 1.64, 19.6], [-3.33, 4.34, 19.36], [-0.76, 3.68, 29.3], [1.19, 1.7, 29.3], [1.98, 4.48, 29.3], [-0.18, 1.31, 27.35], [-8.4, 7.84, 27.35], [1.58, 3.09, 27.35], [-0.76, 3.68, 25.41], [1.19, 1.7, 25.41], [1.98, 4.48, 25.41], [-0.2, 1.35, 23.39], [-8.41, 7.9, 23.47], [1.55, 3.11, 23.43], [-0.94, 3.5, 20.97], [1.17, 1.82, 21.46], [1.86, 4.3, 21.41], [-0.12, 1.11, 19.35], [-8.33, 7.73, 19.77], [1.8, 2.85, 19.18]], "largest_force_eV_per_A": 0.076}, "notes_on_the_results": {"warnings": ["Of YCo₅'s 45 moments, 2 collapsed in the joined cell. No other order was tried, and the values belong to those states."]}, "run_times": ["structure search with the learned potential PET-MAD and D3 (114 atoms): 223 s on 16 vCPUs (AMD EPYC).", "r²SCAN+rVV10 relaxation of a slab in our DFT code, 8 runs (54 to 114 atoms): 44 to 2,854 s each on 16 vCPUs (AMD EPYC, Intel Xeon).", "r²SCAN+rVV10 single point of a slab in our DFT code, 3 runs (114 atoms): 521 to 526 s each on 60 vCPUs (AMD EPYC, Intel Xeon).", "r²SCAN+rVV10 single point of a slab in our DFT code, 4 runs (54 to 60 atoms): 50 to 140 s each on 16 vCPUs (AMD EPYC, Intel Xeon)."]}